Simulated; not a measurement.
{"formula": "AgAlTe2", "space_group": "I-42d", "property": "the band gap in LAK, TASK, mTASK or HLE17, semilocal stand-ins for a hybrid", "method": {"name": "a meta-GGA made for gaps, starting from the crystal as relaxed in r²SCAN+rVV10", "program": "VASP 6.6.1", "settings": {"functional": "TASK"}, "run_in": "TASK", "in_general": "Each meta-GGA is self-consistent on the ground state's structure and magnetic order, without spin–orbit coupling. In our tests against measured gaps, mean errors for s–p semiconductors and wide-gap insulators were: TASK +0.1 and −0.5 eV, mTASK +0.4 and +0.5, LAK −0.2 and −2.4, HLE17 −0.3 and −1.7, and r²SCAN −0.6 and −2.5. All were low for oxides with empty d shells, and TASK averaged −0.7 in oxides and fluorides. VASP gives the levels, and our own scripts find the band edges. Any check in GPAW calls Libxc through a wrapper of our own for LAK and HLE17, and makes some of its PAW files afresh."}, "values": {"band_gap_in_TASK_in_eV": 2.63, "excess_of_the_least_direct_gap_over_the_band_gap_in_TASK_in_eV": 0}, "structure": {"cell": {"a": 6.344, "c": 12.019}, "sites": [["Ag", "4a", 0, 0, 0], ["Al", "4b", 0, 0, 0.5], ["Te", "8d", 0.2706, 0.25, 0.125]], "relaxed_in": "r²SCAN+rVV10", "starting_structure": "a measured one from the Crystallography Open Database"}, "notes_on_the_results": {"notes": ["Band gap in TASK, by VASP, on the structure that r²SCAN+rVV10 gave: 2.63 eV, direct, at Γ.", "Band gap in r²SCAN+rVV10 itself, by our DFT code in the ground state: 1.71 eV, direct, at Γ."]}, "run_times": {"this_calculation": ["VASP, TASK ground state and band-edge search (8 atoms, 36 k-points): 2.4 min on 16 vCPUs (Intel Xeon)."]}}